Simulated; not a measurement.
{"formula": "Lu2Ti2O7", "space_group": "C2/m", "property": "Seebeck coefficient against doping and temperature", "of": {"carriers": "electrons"}, "method": {"name": "Boltzmann equation at a constant relaxation time, on r²SCAN's bands with spin–orbit coupling", "program": "The DFT code and BoltzTraP2 26.3.1", "known_error": "In our only tests with gaps over 1 eV in r²SCAN, on three oxides and TiCoSb, whose gaps reach 2.2 eV, it fell short of all 14 measured coefficients, typically by a third."}, "notes": ["BoltzTraP2 interpolated the bands from 149 k-points that symmetry leaves distinct, and misses further points near the edges by about 1 meV.", "Each mass is that of one parabolic band with as many electrons and the same conductivity or Seebeck coefficient.", "The values without an axis are for grains of all orientations side by side. In so low a symmetry the axes are the conductivity's principal ones, which are found anew at each doping and temperature.", "While one sign of carrier conducts, the coefficient depends on how the relaxation time changes with energy, and not on its length. The second set of values has scattering in proportion to the density of states, which in doped crystals missed measurements by more, nearly always falling short, and sometimes had the wrong sign.", "Doping only moves the Fermi level in the static crystal's bands, which is crude at 10²¹ per cm³. Phonon drag and polarons are left out, and whether the crystal can be so doped or so heated isn't calculated.", "The remaining notes are on the crystal's structure and ground state.", "In a wide-gap oxide of Ti, V, Nb, Ta, Mo or W, the gap in r²SCAN is typically 0 to 15% below the measured edge of absorption, by our tests."], "caution": "Some of these results are doubtful; see the notes after them.", "structure": {"cell": {"a": 6.604, "b": 9.221, "c": 5.217, "beta": 100.91}, "sites": [["Lu", "4g", 0, 0.3115, 0], ["Ti", "4i", 0.2488, 0, 0.3995], ["O", "2c", 0, 0, 0.5], ["O", "4i", 0.4271, 0, 0.7246], ["O", "8j", 0.2315, 0.1658, 0.2053]], "relaxed_in": "r²SCAN", "starting_structure": "a calculated one from the Alexandria database"}, "values": {"net_doping_per_cm3": [1e+18, 1e+19, 1e+20, 1e+21], "seebeck_coefficient_microvolt_per_K": {"300 K": [-771, -572, -375, -187], "600 K": [-846, -648, -450, -252], "900 K": [-871, -672, -474, -275]}, "seebeck_coefficient_with_scattering_by_density_of_states_microvolt_per_K": {"300 K": [-676, -478, -281, -98], "600 K": [-797, -599, -402, -210], "900 K": [-858, -660, -462, -268]}, "seebeck_coefficient_by_axis_microvolt_per_K": {"best conducting": {"300 K": [-770, -571, -374, -185], "600 K": [-847, -649, -451, -254], "900 K": [-872, -674, -476, -277]}, "second": {"300 K": [-764, -565, -369, -184], "600 K": [-845, -647, -448, -252], "900 K": [-870, -672, -473, -274]}, "third": {"300 K": [-784, -586, -388, -198], "600 K": [-842, -644, -446, -247], "900 K": [-864, -666, -468, -268]}}, "conductivity_over_relaxation_time_1e18_per_ohm_m_s": {"300 K": [0.0039, 0.039, 0.38, 3.2], "600 K": [0.0019, 0.019, 0.19, 1.8], "900 K": [0.0014, 0.014, 0.14, 1.3]}, "conductivity_over_relaxation_time_by_axis_1e18_per_ohm_m_s": {"best conducting": {"300 K": [0.0073, 0.073, 0.71, 6.0], "600 K": [0.0036, 0.036, 0.36, 3.4], "900 K": [0.0026, 0.026, 0.26, 2.5]}, "second": {"300 K": [0.0025, 0.025, 0.25, 2.0], "600 K": [0.0012, 0.012, 0.12, 1.1], "900 K": [0.00087, 0.0087, 0.086, 0.83]}, "third": {"300 K": [0.0018, 0.018, 0.18, 1.6], "600 K": [0.00094, 0.0094, 0.094, 0.88], "900 K": [0.00065, 0.0065, 0.064, 0.62]}}, "fermi_level_above_the_conduction_band_bottom_eV": {"300 K": [-0.17, -0.11, -0.05, 0.01], "600 K": [-0.42, -0.3, -0.18, -0.06], "900 K": [-0.67, -0.5, -0.32, -0.13]}, "conductivity_mass_in_electron_masses": {"300 K": [7.2, 7.3, 7.4, 8.7], "600 K": [15, 15, 15, 16], "900 K": [21, 21, 21, 22]}, "seebeck_mass_in_electron_masses": {"300 K": [8.6, 8.6, 8.6, 8.6], "600 K": [7.7, 7.7, 7.7, 7.5], "900 K": [6.2, 6.2, 6.2, 6.0]}, "highest_power_factor_over_relaxation_time_1e10_W_per_m_K2_s": {"300 K": 11, "600 K": 11, "900 K": 9.8}, "doping_at_that_power_factor_per_cm3": {"300 K": 1e+21, "600 K": 1e+21, "900 K": 1e+21}, "seebeck_coefficient_at_that_power_factor_microvolt_per_K": {"300 K": -187, "600 K": -252, "900 K": -275}, "gap_of_these_bands_eV": 4.01}, "ground_state": {"method": "r²SCAN", "program": "dft", "energy_above_hull_meV_per_atom": 21, "magnetic_order": "none"}, "notes_on_the_results": {"notes": ["The electrons are so heavy that they may hop rather than move in bands, which the calculation assumes.", "The bands have a gap of 4.01 eV, against a gap of 4.13 eV without spin–orbit coupling.", "Within 0.3 eV of their bottom, the conduction bands have minima at a point near k = (0.39, 0, −0.17) (2 valleys), at Γ (one valley, 0.04 eV higher), at the zone-boundary point k = (0, 1, 0.5) (one valley, 0.09 eV higher), at a point near k = (0.17, 0, −0.24) (2 valleys, 0.09 eV higher) and further off at other points. Here k is in the reciprocal axes of the conventional cell. Valleys with a barrier of under 15 meV between them count as one.", "The highest power factor is sought among the dopings of 10¹⁷ to 10²¹ per cm³ that give the coefficient the carriers' own sign, and leave the Fermi level within 0.5 eV of the gap. At 300, 600 and 900 K it is still rising at one of those limits.", "The remaining notes are on the crystal's structure and ground state.", "The crystal lies 21 meV per atom above another structure of this formula, one built by analogy with a form of Tb₂Ti₂O₇, in space group P2_1."]}, "run_times": {"this_property": ["r²SCAN+SOC single point with band energies, 2 runs (11 atoms, 64 k-points): 16 s (bands at 77 k-points) and 22 s (bands at 108 k-points) on 16 vCPUs (AMD EPYC).", "BoltzTraP2, band interpolation and Boltzmann transport (11 atoms, 18 bands, 149 irreducible k-points): 6 s on 4 vCPUs (AMD EPYC).", "BoltzTraP2, band interpolation and search for valleys (11 atoms, 18 bands, 149 irreducible k-points): 2 s on 4 vCPUs (AMD EPYC).", "Together these used 11 vCPU-minutes."]}}